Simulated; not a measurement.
{"formula": "Zr6PtC4", "space_group": "Cmcm", "property": "Bader charges", "method": {"name": "r²SCAN, with Bader's analysis of the density", "program": "our DFT code", "known_error": "In our tests on over 100 crystals, our DFT code's and VASP's mean charges of an element differed by 0.01 e in the median, and by about 0.3 e at most, in perchlorates, where our DFT code's match a calculation with all the electrons."}, "notes": ["Sites are numbered by element in the order of the structure's list, and are given only where an element's atoms differ by 0.05 e or more.", "A Bader charge is not an oxidation state: in a salt it's usually smaller, and in an alloy it also counts how the atoms share the space.", "Our own script averages the atoms' charges, and gives any maximum of the density on a bond between two like atoms of a non-metal or metalloid to those atoms.", "Electrons between the atoms, as in an electride, count as an atom's unless the density has a maximum there.", "The values leave out spin–orbit coupling."], "values": {"mean_charges_e": {"Zr": 1.79, "Pt": -2.3, "C": -2.11}, "charges_of_unlike_sites_e": {"Zr1": 1.92, "Zr2": 1.44, "Zr3": 1.93, "Zr4": 1.75}, "mean_basin_volumes_Å3": {"Zr": 13.1, "Pt": 28.3, "C": 15.1}}, "structure": {"cell": {"a": 3.375, "b": 11.206, "c": 17.711}, "sites": [["Zr", "4a", 0, 0, 0], ["Zr", "4c", 0, 0.1545, 0.25], ["Zr", "8f", 0, 0.2763, 0.5779], ["Zr", "8f", 0, 0.4587, 0.151], ["Pt", "4c", 0, 0.8357, 0.25], ["C", "8f", 0, 0.0896, 0.1218], ["C", "8f", 0, 0.3609, 0.0396]], "relaxed_in": "r²SCAN", "starting_structure": "a calculated one from the Alexandria database"}, "ground_state": {"method": "r²SCAN", "program": "our DFT code", "energy_above_hull_meV_per_atom": 0, "magnetic_order": "none"}, "run_times": {"this_property": ["Our DFT code, r²SCAN single point with Bader charges (22 atoms, 300 k-points): 28 s on 16 vCPUs (Intel Xeon)."]}}